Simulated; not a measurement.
{"formula": "YSb3O9", "space_group": "Cmcm", "property": "relaxed structure and formation energy", "method": {"name": "r²SCAN", "program": "dft", "known_error": "On oxides and halides in our tests, it missed measured formation enthalpies by 0.07 eV per atom and volumes by 1% on average. Its competing phases and elements may have used any of our builds. Put on one zero, their energies agreed within 0.13 meV per atom in nine of ten, but about one magnetic run in fifty ended in another state."}, "notes": ["A learned potential took the relaxation's first steps, and DFT finished it. No distortion of lower symmetry was looked for, except any that an order of spins or orbitals brings, so the crystal may be unstable against one.", "The values with spin–orbit coupling rest on a further run, with no atom moved. All the others leave it out.", "The hull is built from a list of measured and predicted phases of these elements, in the same method. Most of those were relaxed by a learned potential and then loosely by DFT, which in a few left the potential's cell as it was.", "In our tests the cohesive energies of 22 transition metals missed by 0.4 eV per atom on average, and a compound carries its elements' errors in proportion.", "A label such as Sb1 counts that element's sites, in the structure's order.", "The formation energy is relative to hcp Y (ferromagnetic in r²SCAN, unlike the real metal; the moments lower that metal by about 40 meV per Y atom), rhombohedral Sb and O₂ molecules.", "The gap in r²SCAN is typically 20 to 30% too narrow, by our tests."], "values": {"formation_energy_eV_per_atom": -1.966, "energy_above_hull_meV_per_atom": 26, "cohesive_energy_eV_per_atom": 4.84, "band_gap_eV": 2.45, "gap_is_direct": true, "least_direct_gap_eV": 2.45, "density_g_per_cm3": 6.03, "volume_Å3_per_atom": 12.68, "magnetic_order": "none", "formation_energy_with_spin_orbit_eV_per_atom": -1.957, "band_gap_with_spin_orbit_eV": 2.46, "least_direct_gap_with_spin_orbit_eV": 2.46, "dimensions_of_bonding": 3, "is_polar": false, "nearest_neighbours_Å": {"Sb–O": 1.92, "Y–O": 2.34}, "neighbours": {"Y": "7 O (2 at 2.34, 4 at 2.43 and 1 at 2.59 Å)", "Sb1": "6 O (2 at 1.98 and 4 at 2.01 Å) [SbO₆ octahedron, angles 78 to 102°]", "Sb2": "6 O at 1.92 to 2.03 Å [SbO₆ octahedron, angles 75 to 104°]", "O1 and O4": "2 Sb at 1.92 to 2.01 Å (128 to 139° apart) and 1 Y at 2.43 to 2.59 Å", "O2": "2 Sb at 1.92 and 1.98 Å (127° apart)", "O3": "2 Sb at 1.94 and 2.03 Å (100° apart) and 1 Y at 2.34 Å"}, "shortest_distances_of_other_pairs_Å": {"Sb–Sb": 3.04, "Y–Sb": 3.63}, "lowest_mixture_of_other_formulas": [{"formula": "Sb2O5", "space_group": "C2/c", "share_of_atoms": 0.538, "formation_energy_eV_per_atom": -1.415}, {"formula": "YSbO4", "space_group": "P-1", "share_of_atoms": 0.462, "formation_energy_eV_per_atom": -2.629, "structure_is_from": "the Materials Project"}], "energy_above_that_mixture_meV_per_atom": 9}, "structure": {"cell": {"a": 6.545, "b": 8.787, "c": 11.465}, "sites": [["Y", "4c", 0, 0.253, 0.25], ["Sb", "4a", 0, 0, 0], ["Sb", "8f", 0, 0.3769, 0.593], ["O", "4c", 0, 0.5472, 0.25], ["O", "8f", 0, 0.1613, 0.6201], ["O", "8f", 0, 0.3932, 0.076], ["O", "16h", 0.194, 0.1161, 0.1031]], "relaxed_in": "r²SCAN", "before_relaxation": {"source": "a guess, made by putting other elements into another crystal's structure, and relaxing or resizing it with learned potentials", "space_group": "Cmcm", "cell": {"a": 6.552, "b": 8.785, "c": 11.468}, "sites": [["Y", "4c", 0, 0.2533, 0.25], ["Sb", "4a", 0, 0, 0], ["Sb", "8f", 0, 0.377, 0.5933], ["O", "4c", 0, 0.545, 0.25], ["O", "8f", 0, 0.1612, 0.6212], ["O", "8f", 0, 0.3927, 0.0758], ["O", "16h", 0.1937, 0.1161, 0.1039]]}}, "notes_on_the_results": {"notes": ["Through its 7 O, Y shares edges with 4 Sb, and corners with 6 Sb. Through its 6 O, Sb1 shares edges with 2 Y, and corners with 6 Sb (Sb–O–Sb 127 to 128°). Through its 6 O, Sb2 shares edges with 1 Y and 1 Sb, and corners with 3 Y and 4 Sb (Sb–O–Sb 127 to 139°).", "The crystal lies 26 meV per atom above another structure of this formula, one built by analogy with a form of YTa₃O₉, in space group P2_1/m. That structure has a formation energy of −1.992 eV per atom and 12.2 Å³ per atom, and is listed with 26 atoms in its primitive cell. On its own mesh of k-points, that structure's gap is 2.4 eV in r²SCAN.", "The relaxed crystal is itself among the listed phases, one built by analogy.", "No moments survive from a start with parallel spins.", "The band gap is direct, at Γ. The valence bands are as high at the zone-boundary point k = (0, 0, 0.5), to within 0.01 eV. Here k is in the reciprocal axes of the conventional cell."]}, "run_times": {"relaxation_and_ground_state": ["The learned potential PET-MAD, first guess at the structure, which DFT may not use (26 atoms): 15 s on 4 vCPUs (AMD EPYC).", "r²SCAN single point, 2 runs (26 atoms): 10 s (18 k-points) and 25 s (30 k-points, spin-polarised) on 4 vCPUs (AMD EPYC).", "r²SCAN single point (26 atoms, 144 k-points): 9 s on 16 vCPUs (AMD EPYC).", "r²SCAN relaxation (26 atoms, 30 k-points, 6 steps): 13 s on 16 vCPUs (AMD EPYC).", "r²SCAN single point with band energies (26 atoms, 30 k-points, bands at 57 k-points): 12 s on 16 vCPUs (AMD EPYC).", "r²SCAN single point with band energies (26 atoms, 30 k-points, bands at 15 k-points): 20 s on 4 vCPUs (AMD EPYC).", "r²SCAN+SOC single point with band energies (26 atoms, 18 k-points, bands at 10 k-points): 16 s on 16 vCPUs (AMD EPYC).", "Together these used 18 vCPU-minutes."]}}